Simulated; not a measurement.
{"formula": "Fr2LiPuBr6", "space_group": "Fm-3m", "property": "magnetic ground state among collinear orders", "method": {"name": "r²SCAN+U (U = 1 eV on Pu)", "program": "dft", "known_error": "Our tests don't give its error for the magnetic order of a compound of Np or Pu, and it can choose the wrong order, or give one to a crystal that really has none."}, "notes": ["The moments are spins alone, and a site's is that within a sphere whose radius is about 0.4 of its atom's shortest bond.", "The values with spin–orbit coupling rest on a further run, with no atom moved and the spins started along c. All the others leave it out. A small change in an actinide's spin doesn't show that the coupling matters little.", "Nearly all the compounds of Fr from which the hull is built are copies of like elements' compounds, so a missing competing phase is likelier than usual.", "The moments on plutonium are the spins alone, without the orbital moment, which opposes the spin and is usually as large or larger. The real moments on plutonium, and their order, may be quite different, or they may vanish. With five 5f electrons plutonium's real moment is about 1 μB at most, and with six it is zero, so a larger spin here doesn't mean a larger real moment.", "With spin–orbit coupling a gap in r²SCAN+U is usually too narrow, so it needn't be nearer the real one than the gap without."], "caution": "Some of these results are doubtful; see the notes after them.", "structure": {"cell": {"a": 11.281}, "sites": [["Fr", "8c", 0.25, 0.25, 0.25], ["Li", "4a", 0, 0, 0], ["Pu", "4b", 0.5, 0.5, 0.5], ["Br", "24e", 0.2455, 0, 0]], "relaxed_in": "r²SCAN+U (U = 1 eV on Pu)", "starting_structure": "a guess, made by putting other elements into another crystal's structure, with its cell estimated from like compounds, by learned potentials and a fit to DFT's volumes"}, "values": {"magnetic_order": "ferromagnetic", "kind_of_order_is_decided_in_this_method": false, "net_moment_μB_per_formula_unit": 5.0, "magnetisation_T": 0.16, "site_moments_μB": {"Pu": 4.8}, "with_spin_orbit": {"sizes_of_spin_moments_μB": {"Pu": 4.63}, "net_spin_moment_μB_per_formula_unit": 4.85}, "without_it_on_the_same_k_points": {"sizes_of_spin_moments_μB": {"Pu": 4.8}, "net_spin_moment_μB_per_formula_unit": 5.0}, "list_of_orders": [{"order": "parallel spins", "energy_meV_per_magnetic_atom": 0}, {"order": "spins opposed in half of the Pu–Pu pairs at 7.98 Å", "energy_meV_per_magnetic_atom": 0.2}, {"order": "spins opposed in 2/3 of the Pu–Pu pairs at 7.98 Å", "energy_meV_per_magnetic_atom": 0.3}]}, "ground_state": {"method": "r²SCAN+U", "program": "dft", "energy_above_hull_meV_per_atom": 0}, "notes_on_the_results": {"notes": ["By their coarse meshes of k-points, the list's energies can be several meV off.", "The magnetic order is undecided, since the lowest states are too close to rank with confidence. One of them has opposed spins and no net moment, and the values are for another. The spins lie 8.0 Å or more apart and hardly couple, so they would be paramagnetic at all but the lowest temperatures.", "This is the lowest state found from three collinear starts. The list's distances and energies, per Pu, are from rougher runs with fewer k-points, on the structure relaxed from parallel spins. With the full k-points, and relaxed only where that promised a gain, the best other state lies 0.2 meV per Pu higher.", "An order of the f orbitals shifts atoms by up to 0.02 Å, which is averaged out in the structure that is given.", "The electrons with a U may settle in several states, and this is the lowest that a search found in this cell. The orbitals with a U have less symmetry than the starting structure, and the atoms were free to follow. A run that starts from free atoms' orbitals, with high parallel spins, ends instead in a metal. Before DFT's relaxation, which may have begun from a structure that a learned potential had relaxed, that lies 84 meV per atom above the lowest state that a search of the orbitals finds."]}}